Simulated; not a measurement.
{"formula": "C22H24N4O8", "space_group": "P-1", "property": "band gap", "method": {"name": "HSE06, without phonons or spin–orbit coupling, but for the values that name the coupling", "program": "dft", "known_error": ""}, "values": {"band_gap_eV": 2.45, "gap_type": "direct", "valence_top_at": "Γ", "conduction_bottom_at": "Γ", "least_direct_gap_eV": 2.45, "band_gap_with_spin_orbit_eV": 2.45}, "structure": {"cell": {"a": 4.689, "b": 8.711, "c": 12.774, "alpha": 92.92, "beta": 91.44, "gamma": 102.37}, "sites": [["C", "2i", 0.0302, 0.002, 0.1699], ["C", "2i", 0.0798, 0.7627, 0.742], ["C", "2i", 0.103, 0.276, 0.3615], ["C", "2i", 0.1824, 0.7722, 0.0843], ["C", "2i", 0.2124, 0.9336, 0.0959], ["C", "2i", 0.2792, 0.268, 0.1236], ["C", "2i", 0.3313, 0.8365, 0.4036], ["C", "2i", 0.3496, 0.7066, 0.0124], ["C", "2i", 0.4149, 0.0331, 0.0361], ["C", "2i", 0.4517, 0.1978, 0.0472], ["C", "2i", 0.4209, 0.3789, 0.642], ["H", "2i", 0.0259, 0.6969, 0.1307], ["H", "2i", 0.1289, 0.6552, 0.7702], ["H", "2i", 0.2224, 0.8149, 0.3265], ["H", "2i", 0.1866, 0.8736, 0.4603], ["H", "2i", 0.2832, 0.8444, 0.7266], ["H", "2i", 0.228, 0.6087, 0.4535], ["H", "2i", 0.2386, 0.288, 0.6638], ["H", "2i", 0.3416, 0.4755, 0.6094], ["H", "2i", 0.3248, 0.5803, 0.0037], ["H", "2i", 0.4377, 0.579, 0.289], ["H", "2i", 0.5289, 0.9275, 0.3991], ["H", "2i", 0.466, 0.2789, 0.4912], ["O", "2i", 0.0391, 0.3802, 0.4218], ["O", "2i", 0.1528, 0.0794, 0.7785], ["O", "2i", 0.3119, 0.4104, 0.1395], ["O", "2i", 0.2954, 0.1985, 0.3781], ["N", "2i", 0.0727, 0.1656, 0.1775], ["N", "2i", 0.412, 0.6909, 0.4371]], "relaxed_in": "r²SCAN+rVV10", "starting_structure": "a measured one from the Crystallography Open Database"}, "ground_state": {"method": "r²SCAN+rVV10", "program": "dft", "energy_above_hull_meV_per_atom": 158, "band_gap_eV": 1.43, "magnetic_order": "none"}, "notes_on_the_results": {"notes": ["Spin–orbit coupling doesn't change the gap in r²SCAN on this structure, and so is taken not to change HSE06's."]}, "run_times": {"this_property": ["HSE06 single point with band energies (58 atoms, 30 k-points, bands at 6 k-points): 48 s on 32 vCPUs (Intel Xeon).", "r²SCAN single point, 2 runs (58 atoms): 6 s (24 k-points) and 26 s (96 k-points) on 16 vCPUs.", "r²SCAN single point with band energies, 2 runs (58 atoms, 24 k-points): 18 s (bands at 80 k-points) and 24 s (bands at 14 k-points) on 16 vCPUs (Intel Xeon).", "r²SCAN+SOC single point with band energies (58 atoms, 24 k-points, with a search for the band edges over many further k-points): 29 s on 16 vCPUs (Intel Xeon).", "Together these used 53 vCPU-minutes.", "Of these, the runs added for a study of the band edges with spin–orbit coupling (methods run: r²SCAN, r²SCAN+SOC) used 27 vCPU-minutes.", "A calculation may also rest on runs that weren't added for it."]}}